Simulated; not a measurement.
{"film": "amorphous SnO₂", "atoms_in_a_cell": {"Sn": 52, "O": 104}, "method": "Plane-wave PAW calculations in our DFT code, on periodic amorphous cells of 52 to 72 metal atoms, which a learned potential quenched and r²SCAN relaxed. The other methods are single points there, and the nuclei are at rest. DD-PBE0 has 1/ε∞ of exact exchange, and HISS is a double range-separated hybrid. DD-RSH-CAM has Thomas and Fermi's range here, counting any filled outer d shells, which isn't fitted to ε(q) as the published method's is. In the gaps that share is 0.259 and that range 1.27 Å⁻¹, while for ε∞ DD-PBE0's share is 1.11 over r²SCAN's ε∞ of the cell. The structures are from the one k-point (¼, ¼, ¼), and the levels and masses from a 2×2×2 mesh that includes Γ. Permittivities are by perturbation theory, with the field on a shifted 2×2×2 mesh in r²SCAN, and at that one k-point in DD-PBE0, which lowered a hybrid's ε∞ by 1% in a cell of InGaZnO₄. The middle of the smooth cutoff is at 540 eV, or 510 in the hybrids and 570 in TASK, and the ageing's trials were at 330.", "film's_making": "The film is modelled by 6 cubic and periodic cells of 156 atoms, with no surface and no hydrogen of their own. They're fully oxidised (Sn at +4), so no cation dopes them, and they have no carriers. A learned potential cooled each from a melt, at 30 K/ps from 1,900 to 700 K, at no pressure. r²SCAN relaxed the cells to zero pressure, though a cube keeps a shear stress, mostly of 1 to 2 GPa, and aged them: it put a vacancy (neutral, and +2) or a proton at each O, or a hydride beside each metal atom, relaxed, undid that and relaxed again, and kept forms that were over 0.04 eV lower with no O–O or metal–metal bond. A wider search can still find lower ones. A sputtered or ALD film isn't made so, and its structure may differ.", "definitions": "The gap is from the highest filled level to the lowest empty one. The former is a localised tail state, so it isn't a Tauc gap. An edge's zero is the electrostatic potential within 0.5 Å of the O nuclei, less the free atom's, as a mean. It depends on the PAW datasets, so only changes between films in one method mean anything. Those aren't band offsets, since the zero moves with O's neighbours, as a core level does. The mass is the mean of three at the conduction band's minimum, with no carriers. The ions' part is harmonic and at fixed strain, and one soft mode can raise it greatly, so a film's is its cells' median. A metal atom is bonded to each O within 2.6 Å for Sn. The number of atoms that a state is spread over is the inverse of the sum of their shares' squares. Bragg strength is the mean of the three largest |⟨exp(ik·r)⟩|², and crystal-like atoms are counted by Steinhardt's q₆, each for the more ordered of the cations and the anions. A cell that passed 0.35 or 25% was dropped.", "known_errors": "The following tests are of the same methods in amorphous In–Ga–Zn oxides, and not in this film. In one cell of InGaZnO₄, Γ alone gave gaps within 0.05 eV (1.1%) of this mesh's in r²SCAN, TASK, HSE06, PBE0, DD-RSH-CAM and G₀W₀, and finer meshes raised r²SCAN's ε∞ by 0.4%. G₀W₀'s gap there, at Γ, was 21% wider from HSE06 than from r²SCAN. Before any ageing, eight cells of InGaZnO₄ that were three times as large had mean gaps at Γ 11 ± 4% narrower in r²SCAN and 7 ± 2% in HSE06 than eight of 168 atoms (with standard errors). So the gap isn't converged in size, probably since a larger cell holds a deeper tail state. In r²SCAN those cells were 1.3 ± 0.8% denser, and their mean bonds 0.1 to 0.2% longer. For ten cells drawn at random across the films, r²SCAN in VASP (at 600 eV, with its own PAW datasets) gave gaps at Γ 1.2 to 2.7% narrower than our DFT code's, and pressures of 0.8 to 1.1 GPa, which our DFT code's stiffnesses turn into 0.8 to 1.2% more volume. With harder datasets, at 750 eV and Γ alone, one of them had −0.6 GPa.", "lab_check": "Measured amorphous oxides with Sn, Si or Mg were compared with the nearest of our films, or with a mean of two. Films with W, Al, Hf or any other added cation weren't checked, nor were any masses, edges or permittivities. Four densities, of In–Si and In–Sn oxides, were 7.2% off in r²SCAN (root mean square), and their changes by 60% of the measured ones, which misses our bars of 5 and 50%. In–Si's three were 5 to 9% too high and In–Sn's 4% too low, but they were measured in different ways. With no bar set, ours were 16 and 21% denser than an ALD Sn–Zn oxide and SnO₂ from solution. The peaks of nine In–O, Sn–O and Zn–O bond lengths were 0.8% off (root mean square), within our bar of 2%. Against six measured gaps of oxides with Sn or Mg, HSE06's were 17 to 45% too narrow (31% on average), which misses our bar of 15%, r²SCAN's 63% and TASK's 36%, while DD-RSH-CAM's were on average 18% too wide. HISS's and DD-PBE0's were 12 and 15% off, either way (root mean squares). No method gave the changes from film to film better than guessing none, though the papers' ways of reading a gap differ by about as much as their films do. A measured gap is an extrapolated onset, which leaves out the tail states that set these.", "cell": 4, "structure_in_r²SCAN": {"cube's_side_Å": 12.6216, "positions_Å": ["Sn 9.929 10.139 12.358", "Sn 1.752 10.374 8.642", "Sn 2.496 7.613 6.276", "Sn 4.865 4.561 3.680", "Sn 3.973 1.356 1.949", "Sn 7.628 6.877 4.932", "Sn 7.450 5.091 9.209", "Sn 0.273 4.783 9.609", "Sn 11.325 9.662 9.302", "Sn 7.562 11.941 2.341", "Sn 0.005 1.909 8.267", "Sn 4.006 8.260 11.117", "Sn 8.910 8.998 7.351", "Sn 12.485 6.715 4.080", "Sn 2.198 1.784 11.232", "Sn 5.099 0.248 10.416", "Sn 10.320 9.068 4.257", "Sn 2.452 10.895 11.852", "Sn 8.497 12.120 5.413", "Sn 7.746 3.219 5.652", "Sn 9.980 3.400 8.517", "Sn 9.299 12.546 8.461", "Sn 3.172 7.895 3.178", "Sn 11.755 5.695 0.571", "Sn 6.972 10.348 10.265", "Sn 5.619 11.990 7.327", "Sn 0.156 9.446 1.659", "Sn 4.798 10.486 1.475", "Sn 12.205 0.039 10.694", "Sn 11.138 12.035 2.861", "Sn 0.409 7.992 11.351", "Sn 5.725 8.367 7.885", "Sn 2.700 0.306 6.348", "Sn 2.258 5.272 11.875", "Sn 2.181 4.085 6.531", "Sn 8.006 8.576 2.196", "Sn 7.941 0.500 12.013", "Sn 10.040 4.532 3.501", "Sn 11.718 2.503 5.011", "Sn 5.052 5.447 6.793", "Sn 5.302 3.242 11.848", "Sn 9.242 3.748 12.171", "Sn 4.704 2.845 8.354", "Sn 8.525 7.288 11.949", "Sn 10.862 6.498 6.843", "Sn 5.277 6.494 1.094", "Sn 12.108 2.161 1.115", "Sn 12.184 11.825 6.016", "Sn 5.633 9.611 4.804", "Sn 7.168 3.151 1.964", "Sn 2.293 11.367 3.252", "Sn 1.479 3.777 2.955", "O 11.435 10.741 4.477", "O 6.233 11.657 11.704", "O 6.450 6.335 7.965", "O 4.099 4.742 12.478", "O 7.426 9.241 8.572", "O 6.596 8.186 3.613", "O 12.448 7.620 0.650", "O 6.438 3.137 3.924", "O 11.632 3.128 9.690", "O 10.574 8.129 8.151", "O 2.153 9.277 7.105", "O 3.852 6.076 2.589", "O 0.471 8.712 9.463", "O 11.244 0.522 9.024", "O 9.725 10.529 8.513", "O 11.530 7.885 5.545", "O 2.362 7.367 11.989", "O 8.196 12.100 10.147", "O 11.250 5.273 8.324", "O 9.745 5.737 12.472", "O 3.702 4.538 7.988", "O 4.100 8.141 4.928", "O 0.404 1.025 12.210", "O 9.009 4.173 10.150", "O 5.905 3.956 9.807", "O 11.831 3.292 3.067", "O 1.392 5.982 6.625", "O 4.137 7.196 7.406", "O 11.293 5.312 5.144", "O 7.637 11.767 7.259", "O 6.180 5.069 2.204", "O 4.587 0.013 5.809", "O 10.833 11.259 10.904", "O 10.221 12.429 6.532", "O 6.307 1.566 11.326", "O 10.847 0.790 1.514", "O 5.466 12.402 1.912", "O 5.509 1.046 8.531", "O 0.673 0.782 6.756", "O 3.150 2.217 6.960", "O 1.564 7.854 4.507", "O 3.017 0.576 3.484", "O 4.230 9.925 12.240", "O 6.013 3.604 6.862", "O 12.472 10.775 7.802", "O 7.717 1.183 1.424", "O 7.221 3.881 12.539", "O 2.018 9.361 2.436", "O 1.608 11.579 5.209", "O 9.116 7.466 3.666", "O 1.384 3.598 11.119", "O 1.114 1.124 9.689", "O 4.532 8.357 1.716", "O 1.060 3.612 8.113", "O 5.404 2.617 1.273", "O 11.262 3.691 0.162", "O 9.047 3.808 1.878", "O 6.909 11.233 4.353", "O 9.743 2.913 4.716", "O 5.931 5.813 5.032", "O 5.444 8.731 9.836", "O 0.467 11.420 2.451", "O 1.371 5.604 3.527", "O 4.195 10.375 3.482", "O 11.200 5.853 2.521", "O 6.839 8.365 6.126", "O 9.138 10.034 2.928", "O 8.370 5.003 4.603", "O 0.955 9.725 12.445", "O 5.158 10.069 6.760", "O 9.179 12.505 3.532", "O 3.465 3.250 3.009", "O 1.070 4.979 0.897", "O 1.055 3.192 5.025", "O 5.490 11.271 9.217", "O 2.833 9.613 10.205", "O 9.148 9.954 5.665", "O 9.398 1.815 11.735", "O 1.912 5.866 9.933", "O 9.477 8.401 0.744", "O 3.242 12.541 11.044", "O 12.289 6.025 11.203", "O 7.218 7.213 0.907", "O 2.917 11.895 8.039", "O 8.963 7.077 6.511", "O 11.846 8.404 3.091", "O 8.533 4.371 7.472", "O 3.668 4.830 5.339", "O 1.295 2.175 1.845", "O 11.271 2.672 6.973", "O 11.900 0.616 4.442", "O 0.947 11.254 10.391", "O 5.246 6.944 11.810", "O 8.282 9.308 11.325", "O 6.781 10.153 1.653", "O 11.001 8.722 11.117", "O 8.721 11.613 0.494", "O 7.609 1.277 5.683", "O 3.447 1.962 0.115", "O 2.997 11.593 1.173", "O 3.972 2.332 10.253", "O 8.819 1.812 8.413", "O 7.871 6.719 10.232", "O 11.161 10.575 1.249"], "greatest_shear_stress_from_being_held_cubic_GPa": 1.6}, "network_in_r²SCAN": {"percent_of_atoms_by_their_number_of_bonds": {"Sn": {"5": 25, "6": 71, "7": 4}, "O": {"2": 13, "3": 84, "4": 3}}, "bonds'_quartiles_Å": {"Sn–O": [2.02, 2.068, 2.128]}, "percent_of_linked_polyhedra_that_share": {"a corner": 71, "an edge": 29, "a face": 0}, "radius_of_a_cell's_widest_void_to_the_nuclei_Å": 2.4, "Bragg_strength": 0.14, "percent_of_crystal-like_atoms": 3, "mean_Bader_charges_e": {"Sn": 2.56, "O": -1.28}}, "edge_states_in_HSE06": {"highest_filled": {"atoms_that_it_is_spread_over": 3, "percent_on": {"Sn": 3, "O": 97}}, "lowest_empty": {"atoms_that_it_is_spread_over": 140, "percent_on": {"Sn": 43, "O": 57}}}, "warnings_on_these_values": ["DD-PBE0's ε∞: coarse_field_mesh"], "values": {"gap, in eV": {"r²SCAN": 1.07, "TASK": 1.86, "HSE06": 2.07, "HISS": 3.06, "DD-PBE0": 2.85, "DD-RSH-CAM": 3.63}, "valence edge against a reference at the O atoms, in eV": {"r²SCAN": -10.08, "TASK": -10.58, "HSE06": -10.84, "HISS": -11.91, "DD-PBE0": -11.32, "DD-RSH-CAM": -12.09}, "conduction edge against a reference at the O atoms, in eV": {"r²SCAN": -9.01, "TASK": -8.72, "HSE06": -8.77, "HISS": -8.85, "DD-PBE0": -8.47, "DD-RSH-CAM": -8.46}, "electron's effective mass, in m₀": {"r²SCAN": 0.227, "TASK": 0.268, "HSE06": 0.24}, "optical permittivity ε∞": {"r²SCAN": 4.3, "DD-PBE0": 3.9}, "ions' part of the static permittivity": {"r²SCAN": 9.9}, "density, in g/cm³": {"r²SCAN": 6.47}, "mean Sn–O bond, in Å": {"r²SCAN": 2.082}, "mean number of bonds of Sn": {"r²SCAN": 5.79}, "mean number of bonds of O": {"r²SCAN": 2.89}}, "ageing_in_r²SCAN": {"trials": 1008, "distinct_lower_forms_found,_summed_over_their_rounds": 11, "lower_forms_taken": 2, "each_cell's_fall_in_energy_eV": [1.15], "like_trials_afterwards_at_random_sites": 24, "falls_of_over_0.04_eV_in_those": []}, "note_on_the_runs": "A run of the ageing, or of its test, holds up to about 50 relaxations, of which only the longest gives the steps and atoms below. A figure in a warning there is one run's.", "run_times": ["anneals by molecular dynamics, and relaxations with a learned potential, and not DFT, 3 runs (156 atoms): 68 to 563 s each on one shared H100.", "r²SCAN relaxation of the atoms and the volume, in our DFT code, 3 runs (156 atoms): 52 to 67 s each on 16 vCPUs (AMD EPYC, Intel Xeon).", "rough r²SCAN relaxations that age the cell, in our DFT code, 337 runs (155 to 157 atoms): 143 to 1,658 s each on 8 vCPUs (AMD EPYC, Intel Xeon).", "r²SCAN relaxations of the ageing's lower forms, in our DFT code, 2 runs (156 atoms): 49 to 76 s each on 16 vCPUs (AMD EPYC, Intel Xeon).", "permittivities by perturbation theory, in r²SCAN and then DD-PBE0, in our DFT code (156 atoms): 87 s on one H100.", "single points in r²SCAN, TASK, HSE06, HISS, DD-PBE0, DD-RSH-CAM, with the search for lower states, in our DFT code (156 atoms): 171 s on one H100.", "effective masses by perturbation theory, in r²SCAN, TASK and HSE06, in our DFT code (156 atoms): 25 s on one H100.", "r²SCAN relaxations that test the cell's ageing, in our DFT code (155 atoms): 1,809 s on 16 vCPUs (AMD EPYC)."]}